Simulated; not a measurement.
{"formula": "Tl3Pu3SnS8", "space_group": "R-3m", "property": "band gap", "method": {"name": "HSE06, without phonons or spin–orbit coupling", "program": "dft", "known_error": "We have no test on such magnets, and in our tests on four magnetic dioxides of actinides HSE06 missed the measured gap by 0.3 eV on average."}, "notes": ["Whether the gap is direct is judged in the zone of the magnetic cell, which is twice as large as the crystal's primitive cell and folds its bands.", "Spin–orbit coupling, which is left out, may narrow or close this gap.", "In our tests on 202 insulators with thallium, it took 0.15 eV off the gap in the median, and up to 1.0.", "HSE06 with spin–orbit coupling isn't set up here for magnets.", "The remaining notes are on the crystal's structure and ground state.", "A partly filled 5f shell has several states in r²SCAN, and a calculation can end in one that is up to 0.1 eV per atom above the lowest, with another gap and another ranking of the magnetic orders.", "r²SCAN puts the filled 5f levels of plutonium too high and the empty ones too low, which can close a gap.", "r²SCAN+rVV10 can give a metal moments that are too large, or that the real one lacks, and can choose the wrong order."], "caution": "The crystal's structure or ground state is in some doubt; see the notes after the results.", "values": {"band_gap_eV": 0.43, "gap_type": "direct", "least_direct_gap_eV": 0.43, "band_gap_with_spin_orbit_eV": null}, "structure": {"cell": {"a": 8.059, "c": 22.31}, "sites": [["Tl", "9d", 0.5, 0, 0.5], ["Pu", "9e", 0.5, 0, 0], ["Sn", "3a", 0, 0, 0], ["S", "6c", 0, 0, 0.2661], ["S", "18h", 0.1587, 0.8413, 0.0641]], "relaxed_in": "r²SCAN+rVV10", "starting_structure": "a calculated one from the Alexandria database"}, "ground_state": {"method": "r²SCAN+rVV10", "program": "dft", "energy_above_hull_meV_per_atom": 47, "band_gap_eV": 0.0, "band_gap_with_spin_orbit_eV": 0.0, "magnetic_order": "antiferromagnetic", "kind_of_order_is_decided_in_this_method": false}, "notes_on_the_results": {"notes": ["The remaining notes are on the crystal's structure and ground state.", "The ground state's moments on plutonium are the spins alone, without the orbital moments that spin–orbit coupling brings. The real moments on plutonium, and their order, may be quite different, or they may vanish.", "The magnetic order is undecided, since the lowest states are too close to rank with confidence."]}, "run_times": {"this_property": ["HSE06 single point with band energies, 5 runs (30 atoms, 25 k-points, spin-polarised): from 20 min (bands at 4 k-points) to 25 min (bands at 6 k-points) on 32 vCPUs (Intel Xeon), summing to 1.8 h.", "PBEsol+U single point, 2 runs (30 atoms, 4 k-points, spin-polarised): 39 to 58 s each on 4 vCPUs (Intel Xeon).", "PBEsol+U search for the lowest filling of the orbitals (30 atoms, 4 k-points, spin-polarised, light settings): 3.5 min on 4 vCPUs (Intel Xeon).", "Together these used 58 vCPU-hours."]}}